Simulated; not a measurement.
{"title": "Diffusion of Cu through Ni₂Si, by Ni vacancies", "series": ["Cu in silicides, on a metal's site", "Guests in Ni₂Si, on the Ni site"], "method": "Plane-wave PAW DFT in our DFT code, in a neutral periodic cell of the ideal crystal, of fixed size, at 0 K, with no zero-point energy or spin–orbit coupling. The learned potential PET-OMat-S 1.0 proposed starting structures, and gives none of the values. r²SCAN relaxed them with quicker settings: a 2×2×2 k-mesh, a smearing of 0.2 eV, coarser grids, larger cores for a host's late metals, and plane waves that fade out around 390 eV. r²SCAN's energies are single points at those structures, on a 7×7×6 mesh (interpolated from a coarser one) with that cutoff at 510 eV and a search for lower electronic and magnetic states, and are extrapolated from a smearing of 0.1 eV to none. PBEsol, RPBE and optB86b-vdW gave single points on the coarse mesh, with spin only where r²SCAN has moments and with those structures stretched to each one's own lattice, and take r²SCAN's correction for the mesh.", "search": "The potential found 45 forms and tried 130 paths between them. r²SCAN then made 40 relaxations, screened the saddles that could matter by single points, and made 21 climbing-image elastic bands, from bent starts. No saddle's vibrations were calculated. The search allows one vacancy, within 4.6 Å of the guest, and at most one host atom on a wrong site, so it leaves out clusters of vacancies. This is diffusion through the perfect lattice, while in a real film grain boundaries are often much faster.", "definitions": "The migration barrier is the highest saddle of the lowest path found on which the guest can travel without end, over the defect's lowest form. The pair has to travel as a whole, so the vacancy must also get round the guest, or leave it and come back. A binding energy is positive where the two attract. The activation energies are the highest saddle over the lone guest on its site, with and without the cost of making the vacancy, and hold at low temperature while few guests are paired. But where a vacancy costs less than the binding energy, most guests on these sites are paired in equilibrium, so the one with equilibrium vacancies counts from the pair, and equals the migration barrier. Clusters aren't allowed for. A guest that prefers another sort of site has to pay that difference too. A removed host atom goes to a reservoir at either of two limits. Each is where the host meets that pure element (face-centred cubic Ni; diamond-cubic Si) or, if that comes first, where the other element's vacancies cost nothing. Each method has its own limits, which are named as in r²SCAN. These are outer bounds, which ignore antisites, the host's other compounds and any that the guest would form. A relaxation volume is by how much the defect would swell the crystal at a fixed shape (which the bulk modulus also assumes), and directions are on the conventional cell's three axes.", "known_errors": "Against measurements, the main method's activation energies with equilibrium vacancies, taken at a pure element's chemical potential or midway between the two and not at these records' narrower limits, were 51% off on average (2.25 eV, and at worst 101% too high, for Mo in MoSi₂) for 10 cases in TiC, ZrC, NbC, NiAl, MoSi₂, TiSi₂, CoSi₂ and TiN, and 9 were too high. That misses our mark for the values. The other functionals erred alike. The cell's size and the search's limits explain a part. The rest, which wasn't tested, is probably that real samples are off stoichiometry, and diffuse by clusters of defects or along boundaries. So diffusion in a real film may be many decades faster. The barrier wasn't checked apart from the other terms. In tests, a final mesh 1.6 times as dense moved 9 barriers by 0.01 eV on average (0.4% of their size, and 0.03 eV at most), and 21 vacancies' formation energies by 0.03 eV on average (1.4% of their size, and 0.13 eV at most). Cells of twice the size moved 14 barriers by 0.09 eV on average (3.0% of their size, and 0.39 eV at most), and 12 vacancies' formation energies by 0.07 eV on average (2.3% of their size, and 0.29 eV at most). VASP in our DFT code's place moved 7 barriers by 0.01 eV on average (0.3% of their size, and 0.02 eV at most), and 4 vacancies' formation energies by 0.01 eV on average (0.3% of their size, and 0.02 eV at most). The search can miss a lower path or form. Of 53 routes that a test searched again, twice as hard and with other potentials, 4 ended with a saddle or a resting form over 0.1 eV lower, and 2 with one that much higher, by up to 23% of the barrier. Binding energies are less sure in proportion. The denser mesh moved 7 of them by 0.03 eV on average (9% of their size, and 0.06 eV at most), and the larger cells moved 10 by 0.04 eV (10%, and 0.14 eV at most).", "host": {"name": "Ni₂Si", "structure": "Co₂Si type", "space_group": "Pnma (62)", "r²SCAN lattice constants, Å": [4.93, 3.698, 7.01], "r²SCAN bulk modulus, GPa": 219, "supercell": "96 sites, at least 10.19 Å from their images", "formation energy, eV per atom": {"r²SCAN": -0.53, "PBEsol": -0.62, "RPBE": -0.51, "optB86b-vdW": -0.54}, "r²SCAN mean Bader charges, e": {"Ni": -0.28, "Si": 0.56}, "r²SCAN chemical potentials, in eV from the pure elements'": {"Ni-rich": {"Ni": 0.0, "Si": -1.58}, "Si-rich": {"Ni": -0.79, "Si": 0.0}}}, "values": {"migration barrier, eV": {"r²SCAN": 1.21, "PBEsol": 1.26, "RPBE": 1.05, "optB86b-vdW": 1.15}, "vacancy's formation energy, eV": {"against pure Ni": {"r²SCAN": 1.15, "PBEsol": 1.26, "RPBE": 1.13, "optB86b-vdW": 1.16}, "Ni-rich": {"r²SCAN": 1.15, "PBEsol": 1.26, "RPBE": 1.13, "optB86b-vdW": 1.16}, "Si-rich": {"r²SCAN": 0.36, "PBEsol": 0.32, "RPBE": 0.36, "optB86b-vdW": 0.36}}, "activation energy with equilibrium vacancies, eV": {"Ni-rich": {"r²SCAN": 2.29, "PBEsol": 2.44, "RPBE": 2.11, "optB86b-vdW": 2.24}, "Si-rich": {"r²SCAN": 1.5, "PBEsol": 1.5, "RPBE": 1.34, "optB86b-vdW": 1.43}}, "binding energy of the lowest pair, eV": {"r²SCAN": 0.08, "PBEsol": 0.08, "RPBE": 0.08, "optB86b-vdW": 0.08}, "activation energy at a fixed concentration of vacancies, eV": {"r²SCAN": 1.14, "PBEsol": 1.18, "RPBE": 0.98, "optB86b-vdW": 1.07}, "the path's highest hop that moves the guest": {"in which": "the guest moves 2.61 Å", "its top over the lowest pair, eV": {"r²SCAN": 1.21, "PBEsol": 1.26, "RPBE": 1.05, "optB86b-vdW": 1.15}}, "directions": "That barrier is for travel along [0 1 0] or any equivalent. A vacancy that goes further than 4.6 Å from the guest wasn't tried, and might open more directions at that barrier.", "migration barrier within the (1 0 0) plane or any equivalent (an upper bound), eV": {"r²SCAN": 1.32, "PBEsol": 1.29, "RPBE": 1.16, "optB86b-vdW": 1.24}, "migration barrier in all three dimensions (an upper bound), eV": {"r²SCAN": 1.46, "PBEsol": 1.49, "RPBE": 1.27, "optB86b-vdW": 1.37}, "agreement": "r²SCAN, PBEsol, RPBE and optB86b-vdW put the migration barrier from 1.05 to 1.26 eV, a spread of 17% of r²SCAN's value."}, "rates": {"about": "Each is log₁₀ of a rate in s⁻¹, as ν exp(−E/kT) with that functional's energy. ν is 3.5 THz, the frequency in a sine-shaped well of the limiting hop's r²SCAN height, length and mass. That leaves out the entropy and the number of equivalent hops, which can add two or more decades, and an error of 0.1 eV is 0.75 decades at 400 °C.", "one pair's passages over the highest saddle": {"100 °C": {"r²SCAN": -3.8, "PBEsol": -4.5, "RPBE": -1.7, "optB86b-vdW": -3.0}, "400 °C": {"r²SCAN": 3.5, "PBEsol": 3.1, "RPBE": 4.7, "optB86b-vdW": 3.9}, "800 °C": {"r²SCAN": 6.8, "PBEsol": 6.6, "RPBE": 7.6, "optB86b-vdW": 7.1}}}, "the lowest form, in r²SCAN": {"form": "The guest is on a site of Ni, 0.07 Å from its centre. Empty site: Ni (4.6 Å from the guest).", "guest's nearest atoms' distances, Å": {"Si": [2.39, 2.39, 2.57, 2.57, 2.66], "Ni": [2.51, 2.51, 2.51, 2.52, 2.52, 2.64, 2.64, 2.64]}, "guest's Bader charge, e": 0.04, "guest's Bader volume, Å³": 10.4, "guest's moment, μB": 0.0, "relaxation volume, Å³": -3.1, "atoms around the guest (x y z from it, Å)": "Si -1.27 -1.88 -0.74; Si -1.27 1.88 -0.74; Ni 1.35 -1.81 -1.10; Ni 1.35 1.81 -1.10; Ni 2.45 0.00 0.55; Ni -2.46 0.00 0.53; Ni 0.65 0.00 2.43; Si 1.26 1.88 1.22; Si 1.26 -1.88 1.22; Ni -1.77 0.00 -1.95; Ni -1.04 -1.86 1.56; Ni -1.04 1.86 1.56; Si 0.83 0.00 -2.52; Si -1.64 0.00 2.79"}, "the highest saddle, in r²SCAN": {"on a hop in which": "the guest moves 2.61 Å", "guest's nearest atoms' distances, Å": {"Si": [2.19, 2.22, 2.37], "Ni": [2.31, 2.37, 2.66, 2.79]}, "guest's Bader charge, e": -0.17, "guest's Bader volume, Å³": 12.5, "guest's moment, μB": 0.0, "relaxation volume, Å³": 0.7, "atoms around the guest (x y z from it, Å)": "Si -0.87 0.85 -1.82; Si 1.99 0.87 0.45; Ni 1.25 -1.11 1.60; Ni -2.06 -1.07 -0.48; Si -1.18 -0.98 1.81; Ni 1.71 0.74 -1.90; Ni 0.40 2.60 -0.92; Ni -0.59 -2.83 0.62; Ni 0.02 0.81 2.95; Ni 2.91 -1.08 -0.35; Ni 1.13 2.69 1.52; Si -1.16 2.58 1.78; Si -0.76 -2.83 -1.66; Ni -2.04 2.65 -0.39; Si 1.69 -2.91 0.30; Si -3.28 0.80 0.25; Ni -1.42 -1.05 -2.92"}, "path": {"about": "Energies here are r²SCAN's with the quicker settings, over form A, which is the lowest with the final ones. These hops can be repeated without end, and each round advances the guest by 3.7 Å along [0 1 0] on average.", "forms": {"A": {"energy, eV": 0.0, "form": "The guest is on a site of Ni, 0.07 Å from its centre. Empty site: Ni (4.6 Å from the guest)."}, "B": {"energy, eV": 0.05, "form": "The guest is on a site of Ni, 0.05 Å from its centre. Empty site: Ni (2.7 Å from the guest)."}, "C": {"energy, eV": 0.1, "form": "The guest is on a site of Ni, 0.11 Å from its centre. Empty site: Ni (2.5 Å from the guest)."}, "D": {"energy, eV": 0.11, "form": "The guest is on a site of Ni, 0.11 Å from its centre. Empty site: Ni (2.6 Å from the guest)."}, "E": {"energy, eV": 0.24, "form": "The guest is on a site of Ni, 0.04 Å from its centre. Empty site: Ni (2.7 Å from the guest)."}, "F": {"energy, eV": 0.21, "form": "The guest is on a site of Ni, 0.06 Å from its centre. Empty site: Ni (3.6 Å from the guest)."}}, "hops": [{"from": "B", "to": "C", "in which": "an atom of Ni moves 2.28 Å", "top, eV": 1.09}, {"from": "C", "to": "D", "in which": "an atom of Ni moves 2.52 Å", "top, eV": 1.05}, {"from": "D", "to": "E", "in which": "the guest moves 2.61 Å", "top, eV": 1.21}, {"from": "E", "to": "F", "in which": "an atom of Ni moves 2.47 Å", "top, eV": 1.08}, {"from": "F", "to": "E", "in which": "an atom of Ni moves 2.47 Å", "top, eV": 1.08}, {"from": "E", "to": "D", "in which": "the guest moves 2.61 Å", "top, eV": 1.21}, {"from": "D", "to": "C", "in which": "an atom of Ni moves 2.52 Å", "top, eV": 1.05}, {"from": "C", "to": "B", "in which": "an atom of Ni moves 2.28 Å", "top, eV": 1.09}]}, "run_times": ["r²SCAN relaxation of the perfect supercell, in our DFT code (96 atoms): 31 s on 16 vCPUs (AMD EPYC).", "r²SCAN single points at the full cutoff, on the fine mesh with a search for lower electronic states, and on the coarse mesh, in our DFT code, 16 runs (95 to 96 atoms): 29 to 49 s each on one H100.", "single points in PBEsol, RPBE, optB86b-vdW, in our DFT code, 4 runs (95 to 96 atoms): 11 to 72 s each on one H100.", "relaxations of a reference crystal or molecule in each functional, in our DFT code, 8 runs (1 to 12 atoms): 6 to 52 s each on 8 vCPUs (AMD EPYC).", "a search for forms and paths with the learned potential PET-OMat-S 1.0, which only proposes structures (95 atoms): 465 s on 8 vCPUs (AMD EPYC).", "a stretch of the search for the lowest path, which is many r²SCAN relaxations and elastic bands, in our DFT code (95 atoms): 353 s on one H100.", "a search for single sites' forms with the learned potential PET-OMat-S 1.0, which only proposes structures, 2 runs (95 to 96 atoms): 102 to 501 s each on 4 vCPUs (AMD EPYC).", "r²SCAN relaxations of one site, in our DFT code, 2 runs (95 to 96 atoms): 63 to 171 s each on 8 vCPUs (AMD EPYC)."]}